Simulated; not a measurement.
{"material": "amorphous Si₄₆N₃₄C₂₀ at 2.736 g/cm³", "nominal_atomic_percent": {"C": 20.0, "N": 34.0, "Si": 46.0}, "how_its_cells_were_made": "Learned potentials (NEPs) cooled 6 melts of about 100 atoms (starting temperature 4000 to 4600 K) at 8.7 to 160 K/ps, at the stated density. Of several coolings of each, the amorphous one of lowest energy was annealed by the learned potential PET-MAD. The amorphous ones were 6 from the NEP fitted to PBEsol. VASP, in r²SCAN+rVV10 without spin, then relaxed each glass's atoms at 0 K. Springs hindered gas molecules from forming while it was hot. The density is an input. So fast a quench leaves far more dangling bonds than a real film has, and the composition may really crystallise or unmix.", "cells": 6, "density": {"method": "It's an input.", "g_per_cm3": 2.74}, "pressure": {"method": "The static pressure at that density, in r²SCAN+rVV10 by our DFT code.", "known_error": "It was within 1.5 GPa of VASP's in 19 films. It depends on the quench, and isn't a prediction of a deposited film's stress.", "caution": "Some of these results are doubtful; see the notes after them.", "gpa": -10.9, "notes_on_the_results": {"caution": ["At this density the quenched network is strongly stretched, so the values below aren't those of a film that is free of stress."]}}, "thermal_conductivity": {"method": "Calculated by the harmonic theory of Allen and Feldman, in r²SCAN+rVV10 without spin, by our plane-wave PAW DFT code. That relaxed each cell's atoms again at its volume, to 0.003 eV/Å, and found its force constants by perturbation theory, at 500 eV and the k-point (¼, ¼, ¼). They were interpolated to 4×4×4 wavevectors, with the long-ranged forces of the Born charges. A mode's diffusivity sums its couplings to the others by the heat flux, and we gave that sum's delta function a Gaussian's standard deviation of 1.7 to 1.8 meV, which is four spacings of the lower half of the modes. The modes have Bose–Einstein statistics, and the structure is frozen at every temperature. Anharmonicity, the long free paths of sound waves, any electrons' heat and a film's interfaces are left out.", "known_error": "It failed its check, and can read far too low. For 17 films of silicon nitride, silicon and carbon at room temperature, it gave a median 0.7 of the measured value, and 0.4 to 1.0 for eight in ten. It told them apart no better than one constant does. Hydrogenated silicon came out at a third of the measured value, and a bulk diamond-like carbon at under a tenth. Three carbon films read 0.8 to 1.5 at room temperature, and 0.4 to 0.9 at 100 K.", "numerical_tests": "In tests on ten networks' cells, more k-points moved the value at 300 K by 1% or less, and the Born charges' forces by up to 3%. Twice the atoms raised silicon's by 11%. VASP's force constants, with our own sum, agreed within about 1% in one cell.", "cautions": ["Some of these results are doubtful; see the notes after them."], "at_300_k_w_per_m_k": 1.35, "its_standard_error_over_the_cells": 0.02, "by_cell_at_300_k_w_per_m_k": {"1": 1.42, "2": 1.33, "3": 1.4, "4": 1.33, "5": 1.3, "6": 1.3}, "thermal_diffusivity_at_300_k_mm2_per_s": 0.672, "by_temperature_w_per_m_k": {"100 K": 0.512, "150 K": 0.821, "200 K": 1.05, "250 K": 1.22, "300 K": 1.35, "400 K": 1.51, "500 K": 1.6, "600 K": 1.66}, "notes_on_the_results": {"cautions": ["In cells 1, 2 and 3, halving or doubling the Gaussian changes the value at 300 K by 11 to 14%.", "In every cell, halving or doubling the Gaussian changes the value at 100 K by 22 to 30%."]}}, "minimum_thermal_conductivity": {"method": "Cahill and Pohl's formula, for comparison, with the speeds of sound from Voigt's averages of VASP's r²SCAN+rVV10 elastic constants. For those a learned potential proposed how the ions follow a strain.", "known_error": "For 17 films, the value at 300 K was a median 0.75 of the measured one, and 0.55 to 1.5 for eight in ten. It told them apart no better than one constant does.", "longitudinal_and_transverse_speeds_km_per_s": [9.89, 6.21], "at_300_k_w_per_m_k": 1.5, "at_high_temperature_w_per_m_k": 2.3}, "thermodynamics": {"method": "Our harmonic sums over the same r²SCAN+rVV10 modes of our DFT code, at constant volume.", "known_error": "They weren't checked against measurements. They leave out anharmonicity, expansion, the glass transition and the configurational entropy.", "heat_capacity_j_per_g_k": {"100 K": 0.162, "150 K": 0.328, "200 K": 0.485, "250 K": 0.621, "300 K": 0.732, "400 K": 0.892, "500 K": 0.992, "600 K": 1.06}, "vibrational_entropy_at_300_k_j_per_k_and_mole_of_atoms": 10.6, "zero_point_energy_mev_per_atom": 102.0}, "vibrations": {"method": "Our sums over the same harmonic r²SCAN+rVV10 modes and Allen–Feldman diffusivities of our DFT code, with the cells pooled. A participation ratio is 1 where all atoms share a mode's energy equally.", "known_error": "They weren't checked against measurements. In four cells of various glasses, VASP's wavenumbers agreed within about 5 cm⁻¹ (root mean square). So small a cell describes the lowest band poorly, and overstates a localised mode's participation ratio.", "columns": ["per cent of the modes", "their mean diffusivity in mm²/s", "per cent of the conductivity at 300 K", "their mean participation ratio at Γ", "per cent of the infrared intensity at Γ, by the Born charges of every cell"], "by_wavenumber_per_cm": {"0 to 100": [0.6, 4.329, 6.9, 0.02, 0.0], "100 to 200": [5.8, 1.534, 21.6, 0.43, 0.5], "200 to 300": [12.8, 0.82, 23.6, 0.48, 1.0], "300 to 400": [15.4, 0.686, 21.2, 0.46, 2.3], "400 to 500": [12.3, 0.549, 11.9, 0.47, 5.1], "500 to 600": [10.9, 0.408, 6.5, 0.41, 9.0], "600 to 700": [11.8, 0.246, 3.5, 0.32, 18.4], "700 to 800": [11.1, 0.221, 2.3, 0.25, 28.8], "800 to 900": [8.9, 0.234, 1.6, 0.22, 18.4], "900 to 1000": [5.9, 0.222, 0.8, 0.14, 10.4], "1000 to 1100": [3.3, 0.147, 0.2, 0.07, 4.4], "1100 to 1200": [0.8, 0.016, 0.0, 0.02, 0.8], "1200 to 1300": [0.2, 0.044, 0.0, 0.02, 0.5], "1300 to 1400": [0.1, 0.028, 0.0, 0.02, 0.3]}}, "dielectric_response": {"method": "Perturbation theory in r²SCAN+rVV10 by our DFT code, on a shifted 2×2×2 mesh, with the ions' part from the harmonic modes at Γ. One soft mode can dominate that part in a cell, so these are medians over every cell.", "known_error": "These weren't checked against measurements, and defect levels in a quenched cell's gap can inflate them. In 16 cells the electronic constant was a median 7% above that of a method in VASP, and the static one 11%.", "electronic_dielectric_constant": 5.41, "static_dielectric_constant": 10.3, "mean_born_charges_e": {"C": -2.36, "N": -2.7, "Si": 3.01}}, "run_times": ["r²SCAN+rVV10 relaxation, perturbation theory with a field and Allen–Feldman sums in our DFT code, 6 runs (100 atoms): 573 to 721 s each on 16 vCPUs (AMD EPYC)."]}